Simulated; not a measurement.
{"formula": "BaAu4SnSb2", "space_group": "P4/mmm", "property": "Mössbauer parameters", "of": {"nucleus": "119Sn"}, "method": {"name": "r²SCAN+rVV10", "program": "dft", "known_error": "In our tests its isomer shifts missed 27 measured ones by 0.12 mm/s on average, and its splittings were typically a quarter off, and too large for tin(II)."}, "notes": ["The parameters are for atoms at rest. Velocities are for the γ ray of 23.87 keV. The splitting has the sign of eQVzz, for the excited level's tabulated quadrupole moment Q of −132 mb (Stone, IAEA, INDC(NDS)-0833, 2021).", "The isomer shift is against CaSnO₃ or SnO₂, from the density at the nucleus by a straight line that is fitted to the measured shifts of 27 sites. How well it ranks similar crystals hasn't been tested.", "Spin–orbit coupling is left out, which can move the gradients at and beside Au, Sn and Sb. In our tests it moved some heavy elements' by next to nothing, and Bi's in Bi₂Se₃ by over half."], "caution": "Some of these results are doubtful; see the notes after them.", "structure": {"cell": {"a": 4.917, "c": 8.265}, "sites": [["Ba", "1a", 0, 0, 0], ["Au", "4i", 0, 0.5, 0.3264], ["Sn", "1b", 0, 0, 0.5], ["Sb", "2h", 0.5, 0.5, 0.1763]], "relaxed_in": "r²SCAN+rVV10", "starting_structure": "a calculated one from the Alexandria database"}, "values": {"sites": {"Sn": {"isomer_shift_mm_per_s": 2.01, "quadrupole_splitting_mm_per_s": -0.09}}}, "ground_state": {"method": "r²SCAN+rVV10", "program": "dft", "energy_above_hull_meV_per_atom": 69, "magnetic_order": "none"}, "notes_on_the_results": {"notes": ["At Sn, a coarser mesh of k-points changes the quadrupole splitting by 0.03 mm/s.", "So its gradient, in 10²¹ V/m², isn't given as a value: Vzz = +1.12 along c and η = 0.", "By Löwdin's projections, Sn's valence shell holds 1.64 s and 2.97 p electrons, of which the p orbital along the axis of Vzz holds 0.95 electrons, and the two across it 1.01 each on average. These counts move charge from anions to cations, so they compare only between sites with like neighbours, and to about 0.03 electron. In our tests an imbalance of under 0.2 electron followed the gradient poorly. In a few test crystals an s electron was worth about +3.6 mm/s of shift, and a p electron −0.4."]}, "run_times": {"this_property": ["r²SCAN+rVV10 single point with electric field gradients, 2 runs (8 atoms): 9 s (968 k-points) and 15 s (1,960 k-points) on 16 vCPUs (AMD EPYC).", "r²SCAN+rVV10 single point (8 atoms, 432 k-points): 23 s on 4 vCPUs (AMD EPYC).", "Together these used 7.9 vCPU-minutes."]}}